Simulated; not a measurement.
{"formula": "Gd3YV4O16", "space_group": "C222", "property": "electric field gradients and quadrupole couplings", "method": {"name": "r²SCAN", "program": "dft", "known_error": "In our tests on 74 crystals, none a known magnet or with a U, 83 quadrupole couplings lay typically 10% from the measured ones, but small ones can be far off, and in four salts with nearly degenerate d orbitals Fe's Mössbauer splittings were mostly 1.6 to 3 times too large."}, "notes": ["The gradients are for atoms at rest. Vzz is the tensor's principal value of largest size. A coupling is the size of eQVzz/h, for the isotope's tabulated quadrupole moment Q (Stone, IAEA, INDC(NDS)-0833, 2021). A site's number counts its element's sites in the structure's order.", "Spin–orbit coupling is left out, which can move the gradients at and beside Gd. In our tests it moved some heavy elements' by next to nothing, and Bi's in Bi₂Se₃ by over half.", "The gradient at Gd1 and Gd2 is less sure than the known error says: in our tests on three metals, Gd's was 0.4 to 1.6 times the measured one.", "The gradients are those of the magnetic state, whose order, uneven filling of the orbitals or slight distortion can give a site a gradient or an asymmetry that the structure's symmetry forbids. Where it makes a site's atoms differ, the largest is given. An NQR line leaves out the hyperfine field of that order, which would split it.", "The remaining notes are on the crystal's structure and ground state.", "In a wide-gap oxide of Ti, V, Nb, Ta, Mo or W, the gap in r²SCAN is typically 0 to 15% below the measured edge of absorption, by our tests.", "r²SCAN can choose the wrong magnetic order, or give one to a crystal that really has none."], "caution": "The crystal's structure or ground state is in some doubt; see the notes after the results.", "values": {"sites": {"Gd1": {"Vzz_1e21_V_per_m2": 4.99, "asymmetry": 0.23, "isotope": "155Gd", "quadrupole_coupling_size_MHz": 153, "highest_NQR_line_MHz": 77.3}, "Gd2": {"Vzz_1e21_V_per_m2": 6.9, "asymmetry": 0.0, "isotope": "155Gd", "quadrupole_coupling_size_MHz": 212, "highest_NQR_line_MHz": 106}, "Y": {"Vzz_1e21_V_per_m2": 3.77, "asymmetry": 0.13}, "V1": {"Vzz_1e21_V_per_m2": -4.14, "asymmetry": 0.02, "Vzz_axis": "along a", "isotope": "51V", "quadrupole_coupling_size_MHz": 5.2, "highest_NQR_line_MHz": 1.12}, "V2": {"Vzz_1e21_V_per_m2": -4.5, "asymmetry": 0.02, "Vzz_axis": "along a", "isotope": "51V", "quadrupole_coupling_size_MHz": 5.65, "highest_NQR_line_MHz": 1.21}, "V3": {"Vzz_1e21_V_per_m2": -3.84, "asymmetry": 0.0, "Vzz_axis": "along a", "isotope": "51V", "quadrupole_coupling_size_MHz": 4.83, "highest_NQR_line_MHz": 1.04}, "O1": {"Vzz_1e21_V_per_m2": 1.96, "asymmetry": 0.73, "isotope": "17O", "quadrupole_coupling_size_MHz": 1.22, "highest_NQR_line_MHz": 0.336}, "O2": {"Vzz_1e21_V_per_m2": 1.95, "asymmetry": 0.76, "isotope": "17O", "quadrupole_coupling_size_MHz": 1.21, "highest_NQR_line_MHz": 0.333}, "O3": {"Vzz_1e21_V_per_m2": 1.92, "asymmetry": 0.74, "isotope": "17O", "quadrupole_coupling_size_MHz": 1.19, "highest_NQR_line_MHz": 0.328}, "O4": {"Vzz_1e21_V_per_m2": 1.98, "asymmetry": 0.68, "isotope": "17O", "quadrupole_coupling_size_MHz": 1.23, "highest_NQR_line_MHz": 0.342}}}, "structure": {"cell": {"a": 6.326, "b": 10.171, "c": 10.174}, "sites": [["Gd", "2a", 0, 0, 0], ["Gd", "4k", 0.25, 0.25, 0.2512], ["Y", "2c", 0.5, 0, 0.5], ["V", "2b", 0, 0.5, 0], ["V", "2d", 0, 0, 0.5], ["V", "4k", 0.25, 0.25, 0.7475], ["O", "8l", 0.0784, 0.1589, 0.8395], ["O", "8l", 0.0785, 0.3423, 0.6562], ["O", "8l", 0.1722, 0.4086, 0.0913], ["O", "8l", 0.1737, 0.0908, 0.4091]], "relaxed_in": "r²SCAN", "starting_structure": "a calculated one from the Materials Project"}, "ground_state": {"method": "r²SCAN", "program": "dft", "energy_above_hull_meV_per_atom": 1, "magnetic_order": "ferrimagnetic", "kind_of_order_is_decided_in_this_method": false}, "notes_on_the_results": {"notes": ["By Löwdin's projections, V1's d orbitals hold 3.27 electrons, and dxy + dx²−y² − (dxz + dyz)/2 − dz² is −0.02, with z along the axis of Vzz; V2's d orbitals hold 3.27 electrons, and dxy + dx²−y² − (dxz + dyz)/2 − dz² is −0.02, with z along the axis of Vzz; V3's d orbitals hold 3.27 electrons, and dxy + dx²−y² − (dxz + dyz)/2 − dz² is −0.01, with z along the axis of Vzz. These counts move charge from anions to cations, so they compare only between sites with like neighbours, and to about 0.03 electron. A positive imbalance makes Vzz more positive, but uneven p orbitals, which aren't counted, often outweigh it.", "The remaining notes are on the crystal's structure and ground state.", "The magnetic order is undecided, since the lowest states are too close to rank with confidence."]}, "run_times": {"this_property": ["r²SCAN single point with electric field gradients (24 atoms, 120 k-points, spin-polarised): 1.9 min on 16 vCPUs (Intel Xeon).", "r²SCAN single point (24 atoms, 120 k-points, spin-polarised): 45 s on 16 vCPUs (AMD EPYC).", "Together these used 42 vCPU-minutes."]}}